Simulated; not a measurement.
{"material": "amorphous Fe₇₆Hf₁₆Cr₈", "nominal_atomic_percent": {"Cr": 8.0, "Fe": 76.0, "Hf": 16.0}, "how_its_cells_were_made": "The learned potential PET-OMat-S 1.0 cooled 4 melts of about 100 atoms (starting temperature 1700 to 1900 K) at 14 to 15 K/ps, with its pressure corrected to DFT's, to 45% of their starting temperature, and then to 300 K in a few ps. VASP, in r²SCAN at one k-point, with collinear spin from a ferromagnetic start, then relaxed each glass's atoms and volume at 0 K. So fast a quench leaves more disorder than a real glass has, and the composition may really crystallise or unmix.", "cell": "Number 1 of 4. One cell's values scatter about the glass's.", "atoms_in_the_cell": {"Cr": 8, "Fe": 76, "Hf": 16}, "structure": {"method": "A learned potential's quench, relaxed in r²SCAN by VASP.", "cubic_cell_side_angstrom": 11.069, "positions_angstrom": {"Cr": [[8.91, 1.63, 10.29], [1.23, 9.71, 4.02], [3.86, 6.15, 8.73], [3.6, 2.13, 7.49], [2.56, 2.34, 9.96], [8.75, 5.78, 9.4], [7.94, 4.25, 5.76], [10.7, 3.17, 6.87]], "Fe": [[2.0, 3.99, 7.68], [1.83, 2.61, 5.65], [11.05, 3.1, 9.6], [4.73, 7.65, 10.42], [6.78, 3.09, 9.78], [0.06, 7.23, 6.85], [10.2, 7.57, 9.09], [6.2, 2.69, 6.86], [10.42, 9.17, 5.43], [2.55, 5.78, 2.42], [8.78, 1.96, 5.93], [2.34, 6.73, 0.16], [6.67, 10.85, 3.3], [2.14, 4.8, 9.85], [4.08, 0.54, 11.05], [1.82, 8.64, 5.9], [2.28, 6.34, 6.68], [3.02, 4.96, 4.68], [10.86, 2.52, 4.26], [2.44, 0.14, 6.26], [4.55, 3.71, 2.6], [6.85, 0.52, 5.54], [1.48, 7.23, 9.0], [8.8, 10.73, 0.86], [0.5, 4.74, 2.99], [4.34, 5.39, 0.64], [6.34, 5.56, 10.37], [5.21, 1.38, 9.1], [0.08, 0.62, 5.88], [0.1, 5.27, 8.45], [6.21, 9.1, 5.95], [8.45, 6.25, 0.73], [6.68, 4.29, 1.29], [1.68, 0.88, 3.76], [8.05, 8.52, 2.0], [4.89, 6.01, 3.27], [4.61, 6.79, 5.95], [3.02, 10.18, 2.23], [9.14, 4.19, 2.13], [8.69, 3.47, 8.26], [6.84, 10.11, 8.08], [8.9, 10.68, 6.58], [9.99, 1.15, 8.12], [5.85, 7.88, 8.13], [0.51, 10.62, 1.82], [4.93, 0.12, 6.99], [6.16, 7.03, 1.29], [4.58, 1.07, 2.36], [10.12, 6.59, 2.47], [1.41, 8.07, 2.1], [3.9, 7.81, 1.76], [9.1, 10.25, 9.28], [9.48, 6.93, 4.93], [10.21, 8.84, 3.02], [5.88, 8.27, 3.52], [5.7, 4.55, 5.0], [8.11, 9.0, 4.5], [4.52, 3.85, 9.14], [1.25, 1.53, 7.96], [2.24, 3.13, 3.22], [2.31, 1.34, 1.38], [2.99, 0.08, 8.81], [8.79, 3.86, 10.95], [4.73, 2.9, 0.29], [0.61, 4.96, 5.68], [4.12, 4.34, 6.69], [3.13, 7.63, 4.08], [6.92, 0.18, 10.26], [0.8, 6.95, 4.31], [9.38, 5.57, 6.94], [9.69, 4.55, 4.41], [7.6, 1.24, 8.05], [5.01, 9.9, 9.6], [6.91, 6.84, 5.56], [6.95, 1.63, 1.12], [2.29, 3.86, 0.95]], "Hf": [[8.53, 8.15, 7.27], [6.48, 5.33, 7.73], [0.0, 5.44, 0.25], [3.58, 8.87, 7.61], [7.46, 8.37, 10.28], [0.4, 0.42, 10.41], [5.62, 9.81, 1.19], [4.18, 10.08, 4.56], [0.41, 9.78, 7.95], [2.57, 9.35, 10.8], [10.89, 2.38, 1.54], [9.43, 0.21, 3.7], [10.48, 8.59, 0.31], [4.37, 2.08, 4.82], [7.59, 5.95, 3.25], [7.24, 2.65, 3.6]]}}, "density": {"method": "The volume that VASP's r²SCAN gave after the learned potential's quench.", "known_error": "Against 31 measured amorphous metals it was 3% high on average, and its root-mean-square error in a change was 9%.", "g_per_cm3": 9.2}}